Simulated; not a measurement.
{"material": "amorphous La₀.₉Ti₀.₁O₁.₅₅ on SiGe", "family": "amorphous insulators on silicon, germanium and other cubic channels", "design": {"channel": "SiGe", "host": "La", "guest": "Ti", "share": 0.1, "nitrogen": 0}, "what": "one periodic stack of amorphous La₀.₉Ti₀.₁O₁.₅₅ and SiGe(001), with two interfaces", "formula": "La38Ti4Ge44O81Si44", "method": "A stack is periodic, with two abrupt interfaces on SiGe(001), and has no native oxide, interlayer, hydrogen or fixed charge. The insulator has just enough extra anions to take the electrons of the faces' cut bonds. The channel is an unstrained, ordered cell of eight atoms, and not a random alloy. The insulator was melted and quenched between the faces by the learned potential PET-MAD, with every mass set to 25 u, under restraints that keep the channel whole, its back bonds free of anions, the anions apart and the film unpolarised. Then r²SCAN relaxed it for up to about eight steps at one k-point, with the channel's inner planes held, and lined up the two sides by the potentials at their atoms. The insulator's edges are medians over 6 cells of the glass alone, which PET-MAD quenched and r²SCAN relaxed. They are from PBE0 with 1/ε∞ of exact exchange, in one snapshot of PET-MAD's zero-point and 300 K vibrations. The channel's edges are HSE06's at r²SCAN's lattice, with the valence edge raised as spin–orbit coupling raises r²SCAN's. The code is our DFT code, but for the channel's lattice and spin–orbit shift and the glass's ε∞, which are VASP's.", "check_against_measurements": {"summary": "This method failed its check, against internal photoemission from one group on 12 channels and photoemission from seven groups on silicon. Between channels, a change in the insulator's conduction edge over the channel's valence edge was 0.68 eV off (root mean square), where 0.5 was allowed and predicting no change gives 0.70. A change of insulator was 0.69 eV off for electrons, against 0.64, and 0.87 for holes, against 0.92. Without silica, both were about twice as far off as predicting no change. Against internal photoemission, the conduction edges of insulators other than silica lay 0.5 eV too low on silicon, on average, and 0.5 eV too high on germanium. Barriers for holes were 0.7 eV too high on average, and Al₂O₃'s and HfO₂'s on silicon 0.9 to 2.3 eV too high. Nine of the alloy channels weren't compared, SiGe among them. The channel's gap, which the barrier for electrons subtracts, is unchecked, as are the density, the permittivity and the bonds.", "properties": {}}, "caveats": ["The potential feels no long-range field, and it sets where the ions near the interface end up, and so the interface's dipole. Melting eight pairs again in r²SCAN moved their mean barriers by up to 0.7 eV, and the standard errors leave that out.", "A stack has a gap if r²SCAN gives it over 0.3 eV at its one k-point. The others are averaged in, and the mean is unsound if they are the majority.", "By our own rule, a cell is partly crystallised if its cations' strongest Bragg peak is over half a perfect crystal's. Glassy ones have 0.15 to 0.4 of it, and some lie between.", "The hybrid's gaps of these glasses can miss those of real films by about 2 eV either way. Silica's is 9.9 eV against a measured 8.9 (Afanas'ev and Stesmans, 2000)."], "this_stack": {"electron_barrier_ev": 2.496, "hole_barrier_ev": 1.738, "r2scan_gap_at_one_k_point_ev": 0.082}, "mean_of_all_stacks": {"electron_barrier_ev": 2.375, "hole_barrier_ev": 1.857, "percent_with_a_gap": 90.0}, "partly_crystallised": false, "strongest_bragg_peak_of_the_cations": 0.296, "mean_atom_of_the_channel_faces": {"bonds_to_insulator_anions": 2.0, "bonds_to_insulator_cations": 0.062, "bonds_along_the_face": 0.0, "share_with_under_four_bonds": 0.062}, "largest_force_left_ev_angstrom": 0.168, "quench_ps": 13.8, "structure_from_learned_potential": {"lattice_angstrom": [[11.106, 0.0, 0.0], [0.0, 11.106, 0.0], [0.0, 0.0, 32.044]], "sites_fractional": [["Si", 0.9925, 0.9784, 0.4306], ["Ge", 0.2665, 0.2652, 0.4421], ["Si", 0.0277, 0.5085, 0.4329], ["Ge", 0.2398, 0.7225, 0.4292], ["Si", 0.5352, 0.0232, 0.4308], ["Ge", 0.7426, 0.2331, 0.4312], ["Si", 0.4772, 0.4865, 0.4376], ["Ge", 0.7768, 0.767, 0.4319], ["Si", 0.1334, 0.368, 0.3909], ["Ge", 0.383, 0.1336, 0.3924], ["Si", 0.126, 0.8701, 0.3881], ["Ge", 0.3862, 0.6157, 0.3871], ["Si", 0.6184, 0.3782, 0.3934], ["Ge", 0.8864, 0.1217, 0.3884], ["Si", 0.6306, 0.8774, 0.3889], ["Ge", 0.8883, 0.6196, 0.3903], ["Si", 0.0072, 0.2515, 0.3469], ["Ge", 0.2525, 0.0047, 0.3482], ["Si", 0.0035, 0.7484, 0.3456], ["Ge", 0.2471, 0.499, 0.3458], ["Si", 0.5057, 0.2532, 0.3472], ["Ge", 0.7514, 0.0025, 0.3454], ["Si", 0.506, 0.7516, 0.347], ["Ge", 0.7461, 0.5009, 0.3489], ["Si", 0.1223, 0.125, 0.3033], ["Ge", 0.3778, 0.375, 0.3033], ["Si", 0.1223, 0.625, 0.3033], ["Ge", 0.3778, 0.875, 0.3033], ["Si", 0.6223, 0.125, 0.3033], ["Ge", 0.8778, 0.375, 0.3033], ["Si", 0.6223, 0.625, 0.3033], ["Ge", 0.8778, 0.875, 0.3033], ["Si", 0.0027, 0.0, 0.2599], ["Ge", 0.2472, 0.25, 0.2599], ["Si", 0.0027, 0.5, 0.2599], ["Ge", 0.2472, 0.75, 0.2599], ["Si", 0.5027, 0.0, 0.2599], ["Ge", 0.7472, 0.25, 0.2599], ["Si", 0.5027, 0.5, 0.2599], ["Ge", 0.7472, 0.75, 0.2599], ["Si", 0.1223, 0.375, 0.2166], ["Ge", 0.3778, 0.125, 0.2166], ["Si", 0.1223, 0.875, 0.2166], ["Ge", 0.3778, 0.625, 0.2166], ["Si", 0.6223, 0.375, 0.2166], ["Ge", 0.8778, 0.125, 0.2166], ["Si", 0.6223, 0.875, 0.2166], ["Ge", 0.8778, 0.625, 0.2166], ["Si", 0.0027, 0.25, 0.1733], ["Ge", 0.2472, 0.0, 0.1733], ["Si", 0.0027, 0.75, 0.1733], ["Ge", 0.2472, 0.5, 0.1733], ["Si", 0.5027, 0.25, 0.1733], ["Ge", 0.7472, 0.0, 0.1733], ["Si", 0.5027, 0.75, 0.1733], ["Ge", 0.7472, 0.5, 0.1733], ["Si", 0.1223, 0.125, 0.13], ["Ge", 0.3778, 0.375, 0.13], ["Si", 0.1223, 0.625, 0.13], ["Ge", 0.3778, 0.875, 0.13], ["Si", 0.6223, 0.125, 0.13], ["Ge", 0.8778, 0.375, 0.13], ["Si", 0.6223, 0.625, 0.13], ["Ge", 0.8778, 0.875, 0.13], ["Si", 0.0019, 0.0037, 0.0866], ["Ge", 0.245, 0.2502, 0.0846], ["Si", 0.0086, 0.4988, 0.0862], ["Ge", 0.2485, 0.7459, 0.0857], ["Si", 0.5024, 0.0053, 0.0851], ["Ge", 0.7496, 0.2457, 0.0849], ["Si", 0.5035, 0.503, 0.0862], ["Ge", 0.7495, 0.7448, 0.0856], ["Si", 0.1113, 0.3652, 0.0406], ["Ge", 0.3799, 0.1328, 0.0387], ["Si", 0.12, 0.8759, 0.045], ["Ge", 0.3829, 0.6253, 0.0406], ["Si", 0.6206, 0.3748, 0.0433], ["Ge", 0.8909, 0.1321, 0.04], ["Si", 0.6284, 0.8792, 0.0443], ["Ge", 0.8881, 0.6236, 0.0413], ["Si", 0.9852, 0.2521, 0.9832], ["Ge", 0.2559, 0.9846, 0.9993], ["Si", 0.9836, 0.7788, 0.9993], ["Ge", 0.2562, 0.4814, 0.9986], ["Si", 0.4847, 0.2805, 0.9961], ["Ge", 0.7693, 0.9863, 0.9998], ["Si", 0.4905, 0.781, 0.0015], ["Ge", 0.7748, 0.472, 0.0005], ["La", 0.9997, 0.5273, 0.9308], ["La", 0.0835, 0.8806, 0.738], ["O", 0.0014, 0.8848, 0.5939], ["O", 0.0437, 0.1011, 0.8667], ["O", 0.4778, 0.953, 0.7825], ["O", 0.8797, 0.0821, 0.5468], ["O", 0.4303, 0.53, 0.6941], ["O", 0.9677, 0.1778, 0.7862], ["O", 0.3916, 0.5512, 0.7896], ["O", 0.9602, 0.6669, 0.544], ["La", 0.5709, 0.5578, 0.8297], ["La", 0.7425, 0.1993, 0.9107], ["O", 0.7384, 0.1941, 0.6181], ["O", 0.2141, 0.5491, 0.9506], ["O", 0.9619, 0.22, 0.6751], ["O", 0.5702, 0.3987, 0.88], ["O", 0.7706, 0.538, 0.8025], ["O", 0.8834, 0.8763, 0.9812], ["O", 0.3758, 0.3897, 0.4519], ["La", 0.872, 0.7296, 0.8219], ["O", 0.4365, 0.0335, 0.6352], ["La", 0.596, 0.1239, 0.8009], ["O", 0.2094, 0.2792, 0.8755], ["O", 0.7769, 0.0097, 0.7834], ["O", 0.9636, 0.706, 0.7546], ["O", 0.8806, 0.4019, 0.7438], ["La", 0.1791, 0.1927, 0.6797], ["O", 0.1115, 0.1093, 0.6186], ["O", 0.2007, 0.9834, 0.9476], ["La", 0.3022, 0.764, 0.9251], ["La", 0.6939, 0.208, 0.5446], ["O", 0.209, 0.0892, 0.5434], ["O", 0.5264, 0.4438, 0.6188], ["O", 0.5501, 0.6597, 0.5759], ["O", 0.8045, 0.2694, 0.4794], ["O", 0.6452, 0.0662, 0.7087], ["La", 0.5548, 0.8849, 0.6087], ["O", 0.7858, 0.1953, 0.841], ["O", 0.874, 0.3536, 0.9771], ["La", 0.3001, 0.9296, 0.824], ["O", 0.4031, 0.6019, 0.8838], ["O", 0.8392, 0.9449, 0.8688], ["O", 0.986, 0.6015, 0.8665], ["O", 0.5021, 0.2172, 0.5723], ["La", 0.8737, 0.375, 0.6323], ["O", 0.4023, 0.2335, 0.8134], ["O", 0.7403, 0.7271, 0.4836], ["La", 0.9134, 0.0515, 0.6257], ["O", 0.1335, 0.379, 0.541], ["O", 0.9564, 0.1467, 0.9459], ["O", 0.6744, 0.6256, 0.7282], ["La", 0.6191, 0.8875, 0.8948], ["O", 0.973, 0.4599, 0.4758], ["O", 0.6295, 0.4223, 0.5357], ["O", 0.6727, 0.7265, 0.8529], ["O", 0.7394, 0.5302, 0.9503], ["La", 0.6284, 0.6008, 0.6549], ["La", 0.0172, 0.9287, 0.9105], ["La", 0.4127, 0.3739, 0.7442], ["O", 0.7073, 0.0203, 0.9504], ["O", 0.5538, 0.252, 0.9528], ["La", 0.5394, 0.2302, 0.644], ["O", 0.5228, 0.5799, 0.4715], ["O", 0.2192, 0.0451, 0.7659], ["O", 0.71, 0.4165, 0.6845], ["La", 0.1658, 0.5806, 0.53], ["O", 0.0395, 0.5054, 0.6556], ["O", 0.044, 0.7351, 0.9558], ["La", 0.2973, 0.2685, 0.5665], ["Ti", 0.515, 0.4979, 0.5665], ["O", 0.3825, 0.88, 0.5538], ["O", 0.217, 0.9568, 0.681], ["O", 0.4078, 0.205, 0.7038], ["O", 0.9541, 0.3429, 0.89], ["O", 0.6252, 0.3632, 0.7669], ["La", 0.5238, 0.7696, 0.5093], ["La", 0.2169, 0.6026, 0.8341], ["O", 0.3778, 0.872, 0.9895], ["La", 0.8139, 0.5216, 0.527], ["La", 0.3882, 0.6969, 0.7337], ["La", 0.0041, 0.2343, 0.5145], ["O", 0.8879, 0.885, 0.4484], ["O", 0.0611, 0.0348, 0.47], ["La", 0.2624, 0.5306, 0.6425], ["O", 0.8732, 0.3436, 0.5589], ["O", 0.4769, 0.9529, 0.4696], ["La", 0.8682, 0.8794, 0.5299], ["O", 0.5099, 0.81, 0.6835], ["O", 0.91, 0.9759, 0.7014], ["Ti", 0.8969, 0.0448, 0.8215], ["O", 0.2794, 0.3227, 0.6351], ["O", 0.7436, 0.8147, 0.6452], ["O", 0.5362, 0.7363, 0.9556], ["O", 0.2441, 0.7631, 0.7868], ["La", 0.2206, 0.9375, 0.6062], ["O", 0.4189, 0.8826, 0.8826], ["O", 0.1297, 0.6098, 0.4465], ["La", 0.4137, 0.0005, 0.7107], ["La", 0.0609, 0.5246, 0.7311], ["La", 0.8972, 0.383, 0.8203], ["La", 0.5306, 0.5217, 0.9366], ["La", 0.1734, 0.2298, 0.7978], ["O", 0.2013, 0.3429, 0.7346], ["La", 0.4211, 0.2484, 0.8853], ["O", 0.1753, 0.6676, 0.5962], ["O", 0.6709, 0.8988, 0.5476], ["O", 0.5728, 0.1041, 0.8735], ["La", 0.9668, 0.6894, 0.6179], ["Ti", 0.7276, 0.4706, 0.7407], ["O", 0.2834, 0.7608, 0.4807], ["La", 0.2757, 0.9779, 0.4946], ["O", 0.1005, 0.3079, 0.9555], ["O", 0.634, 0.119, 0.4491], ["O", 0.3547, 0.487, 0.5553], ["O", 0.3843, 0.3829, 0.9783], ["La", 0.8352, 0.1696, 0.7272], ["O", 0.2079, 0.6582, 0.7022], ["O", 0.9972, 0.9215, 0.8057], ["O", 0.172, 0.8035, 0.8736], ["La", 0.723, 0.8699, 0.7134], ["O", 0.0976, 0.4499, 0.8037], ["O", 0.8016, 0.5595, 0.607], ["Ti", 0.0697, 0.2339, 0.9012]]}, "structure_after_r2scan": {"lattice_angstrom": [[11.106, 0.0, 0.0], [0.0, 11.106, 0.0], [0.0, 0.0, 32.044]], "sites_fractional": [["Si", 0.9841, 0.9767, 0.433], ["Ge", 0.2639, 0.2673, 0.4449], ["Si", 0.0219, 0.508, 0.435], ["Ge", 0.2311, 0.7268, 0.433], ["Si", 0.5199, 0.0253, 0.4321], ["Ge", 0.7318, 0.2336, 0.4337], ["Si", 0.4741, 0.4907, 0.4397], ["Ge", 0.766, 0.7673, 0.4335], ["Si", 0.1293, 0.3685, 0.3916], ["Ge", 0.3742, 0.1371, 0.3912], ["Si", 0.1205, 0.8716, 0.3891], ["Ge", 0.3787, 0.6211, 0.3891], ["Si", 0.6146, 0.3801, 0.3936], ["Ge", 0.8803, 0.1238, 0.3903], ["Si", 0.6219, 0.8786, 0.3899], ["Ge", 0.8811, 0.62, 0.3915], ["Si", 0.0046, 0.2507, 0.3477], ["Ge", 0.2497, 0.0023, 0.3484], ["Si", 0.0008, 0.7466, 0.3469], ["Ge", 0.2448, 0.4981, 0.3472], ["Si", 0.5031, 0.2525, 0.3477], ["Ge", 0.7487, 0.001, 0.3469], ["Si", 0.5026, 0.7502, 0.3474], ["Ge", 0.7448, 0.4989, 0.3488], ["Si", 0.1223, 0.125, 0.3033], ["Ge", 0.3778, 0.375, 0.3033], ["Si", 0.1223, 0.625, 0.3033], ["Ge", 0.3778, 0.875, 0.3033], ["Si", 0.6223, 0.125, 0.3033], ["Ge", 0.8778, 0.375, 0.3033], ["Si", 0.6223, 0.625, 0.3033], ["Ge", 0.8778, 0.875, 0.3033], ["Si", 0.0027, 0.0, 0.2599], ["Ge", 0.2472, 0.25, 0.2599], ["Si", 0.0027, 0.5, 0.2599], ["Ge", 0.2472, 0.75, 0.2599], ["Si", 0.5027, 0.0, 0.2599], ["Ge", 0.7472, 0.25, 0.2599], ["Si", 0.5027, 0.5, 0.2599], ["Ge", 0.7472, 0.75, 0.2599], ["Si", 0.1223, 0.375, 0.2166], ["Ge", 0.3778, 0.125, 0.2166], ["Si", 0.1223, 0.875, 0.2166], ["Ge", 0.3778, 0.625, 0.2166], ["Si", 0.6223, 0.375, 0.2166], ["Ge", 0.8778, 0.125, 0.2166], ["Si", 0.6223, 0.875, 0.2166], ["Ge", 0.8778, 0.625, 0.2166], ["Si", 0.0027, 0.25, 0.1733], ["Ge", 0.2472, 0.0, 0.1733], ["Si", 0.0027, 0.75, 0.1733], ["Ge", 0.2472, 0.5, 0.1733], ["Si", 0.5027, 0.25, 0.1733], ["Ge", 0.7472, 0.0, 0.1733], ["Si", 0.5027, 0.75, 0.1733], ["Ge", 0.7472, 0.5, 0.1733], ["Si", 0.1223, 0.125, 0.13], ["Ge", 0.3778, 0.375, 0.13], ["Si", 0.1223, 0.625, 0.13], ["Ge", 0.3778, 0.875, 0.13], ["Si", 0.6223, 0.125, 0.13], ["Ge", 0.8778, 0.375, 0.13], ["Si", 0.6223, 0.625, 0.13], ["Ge", 0.8778, 0.875, 0.13], ["Si", 0.9999, 0.0041, 0.0871], ["Ge", 0.2461, 0.2495, 0.0854], ["Si", 0.0084, 0.4988, 0.0869], ["Ge", 0.2466, 0.7468, 0.0866], ["Si", 0.4995, 0.006, 0.0853], ["Ge", 0.7495, 0.2465, 0.0855], ["Si", 0.502, 0.5032, 0.0866], ["Ge", 0.7491, 0.744, 0.0864], ["Si", 0.1086, 0.3608, 0.0428], ["Ge", 0.3767, 0.132, 0.0375], ["Si", 0.1144, 0.873, 0.0462], ["Ge", 0.3758, 0.6227, 0.0418], ["Si", 0.6184, 0.3732, 0.0439], ["Ge", 0.8841, 0.1276, 0.0402], ["Si", 0.6218, 0.8738, 0.0463], ["Ge", 0.8872, 0.6231, 0.0422], ["Si", 0.9749, 0.2397, 0.9828], ["Ge", 0.249, 0.9803, 0.0011], ["Si", 0.9763, 0.781, 0.9993], ["Ge", 0.2471, 0.4786, 0.0013], ["Si", 0.4809, 0.2847, 0.996], ["Ge", 0.7566, 0.9825, 0.0021], ["Si", 0.4823, 0.7775, 0.0037], ["Ge", 0.7754, 0.4693, 0.0026], ["La", 0.9768, 0.5322, 0.9297], ["La", 0.0655, 0.8881, 0.7442], ["O", 0.9888, 0.8748, 0.5929], ["O", 0.0911, 0.1042, 0.8708], ["O", 0.4519, 0.9481, 0.7885], ["O", 0.8673, 0.0782, 0.55], ["O", 0.4059, 0.5426, 0.6924], ["O", 0.9549, 0.1583, 0.7881], ["O", 0.3645, 0.5631, 0.7894], ["O", 0.9337, 0.661, 0.5462], ["La", 0.5476, 0.5656, 0.8286], ["La", 0.7382, 0.1838, 0.9084], ["O", 0.7097, 0.1747, 0.6221], ["O", 0.1911, 0.5452, 0.9556], ["O", 0.9445, 0.2171, 0.6742], ["O", 0.5721, 0.4073, 0.8777], ["O", 0.7498, 0.5487, 0.8], ["O", 0.8733, 0.8771, 0.9837], ["O", 0.3768, 0.3881, 0.4515], ["La", 0.8444, 0.7334, 0.8213], ["O", 0.4224, 0.0347, 0.6433], ["La", 0.5745, 0.115, 0.7994], ["O", 0.2021, 0.3184, 0.8772], ["O", 0.7613, 0.9718, 0.791], ["O", 0.9302, 0.7245, 0.7538], ["O", 0.8462, 0.3881, 0.7456], ["La", 0.1629, 0.1886, 0.6832], ["O", 0.1085, 0.0672, 0.63], ["O", 0.1874, 0.9748, 0.951], ["La", 0.286, 0.7499, 0.9286], ["La", 0.675, 0.1947, 0.5471], ["O", 0.1752, 0.125, 0.5415], ["O", 0.4833, 0.4453, 0.6149], ["O", 0.5363, 0.6612, 0.5736], ["O", 0.7883, 0.2728, 0.482], ["O", 0.6321, 0.0604, 0.7227], ["La", 0.5509, 0.9074, 0.6121], ["O", 0.764, 0.1972, 0.8343], ["O", 0.8753, 0.3534, 0.9793], ["La", 0.2762, 0.9335, 0.8291], ["O", 0.3932, 0.5944, 0.888], ["O", 0.82, 0.9981, 0.8797], ["O", 0.9511, 0.5992, 0.8666], ["O", 0.483, 0.1957, 0.5742], ["La", 0.8416, 0.3689, 0.6349], ["O", 0.3821, 0.2316, 0.814], ["O", 0.7262, 0.7292, 0.4846], ["La", 0.8976, 0.0367, 0.6283], ["O", 0.1074, 0.3879, 0.5521], ["O", 0.9379, 0.1429, 0.9451], ["O", 0.6789, 0.6272, 0.7215], ["La", 0.5925, 0.8926, 0.8972], ["O", 0.9698, 0.4585, 0.4782], ["O", 0.607, 0.4117, 0.5374], ["O", 0.6541, 0.7331, 0.8562], ["O", 0.7461, 0.534, 0.9529], ["La", 0.591, 0.5973, 0.6537], ["La", 0.0117, 0.9339, 0.907], ["La", 0.3861, 0.3867, 0.7432], ["O", 0.6823, 0.0184, 0.9556], ["O", 0.5497, 0.2643, 0.9523], ["La", 0.5142, 0.2368, 0.6459], ["O", 0.5177, 0.5789, 0.4755], ["O", 0.2005, 0.0536, 0.7655], ["O", 0.6658, 0.4039, 0.6859], ["La", 0.1405, 0.58, 0.5329], ["O", 0.0027, 0.5033, 0.6575], ["O", 0.0328, 0.7381, 0.9554], ["La", 0.2886, 0.2796, 0.5674], ["Ti", 0.4918, 0.5029, 0.5623], ["O", 0.3639, 0.8883, 0.5595], ["O", 0.2285, 0.8919, 0.6915], ["O", 0.3958, 0.207, 0.7089], ["O", 0.9473, 0.3358, 0.8903], ["O", 0.5842, 0.396, 0.7712], ["La", 0.5109, 0.7784, 0.5119], ["La", 0.1939, 0.604, 0.8331], ["O", 0.3709, 0.869, 0.9919], ["La", 0.7913, 0.5118, 0.5283], ["La", 0.3489, 0.7109, 0.7306], ["La", 0.9926, 0.2328, 0.5202], ["O", 0.8784, 0.8828, 0.4487], ["O", 0.0491, 0.0269, 0.4739], ["La", 0.2255, 0.5199, 0.6457], ["O", 0.8471, 0.336, 0.5627], ["O", 0.4529, 0.9604, 0.4702], ["La", 0.8553, 0.8781, 0.5314], ["O", 0.5126, 0.807, 0.6828], ["O", 0.8999, 0.9769, 0.7053], ["Ti", 0.8704, 0.0437, 0.8235], ["O", 0.263, 0.3122, 0.6379], ["O", 0.7532, 0.8432, 0.643], ["O", 0.528, 0.733, 0.958], ["O", 0.2147, 0.7718, 0.7879], ["La", 0.2081, 0.8976, 0.617], ["O", 0.3956, 0.8799, 0.8864], ["O", 0.1235, 0.6101, 0.4479], ["La", 0.4041, 0.0021, 0.7157], ["La", 0.0218, 0.5236, 0.7325], ["La", 0.8691, 0.3917, 0.8233], ["La", 0.5352, 0.5201, 0.9358], ["La", 0.1551, 0.2348, 0.7998], ["O", 0.174, 0.3465, 0.7342], ["La", 0.4138, 0.2626, 0.8826], ["O", 0.1573, 0.6691, 0.6009], ["O", 0.6529, 0.9089, 0.5469], ["O", 0.5537, 0.1038, 0.8739], ["La", 0.9329, 0.686, 0.6194], ["Ti", 0.7002, 0.4708, 0.7401], ["O", 0.2699, 0.7659, 0.4843], ["La", 0.2586, 0.9835, 0.5049], ["O", 0.1032, 0.2825, 0.9606], ["O", 0.6221, 0.1188, 0.4496], ["O", 0.3352, 0.4911, 0.5466], ["O", 0.3802, 0.3887, 0.9813], ["La", 0.8233, 0.1648, 0.7289], ["O", 0.1759, 0.6347, 0.7058], ["O", 0.9823, 0.9167, 0.8243], ["O", 0.1612, 0.7855, 0.876], ["La", 0.7209, 0.855, 0.7145], ["O", 0.0653, 0.4529, 0.8033], ["O", 0.7699, 0.5551, 0.609], ["Ti", 0.0782, 0.2424, 0.9029]]}, "definitions": "The barrier for holes is the channel's valence edge less the insulator's, and that for electrons is the insulator's conduction edge less the channel's. By our own rule, the glass's valence edge passes over one filled level for every 20 anions, which in oxides usually puts it 0.2 to 0.7 eV under the highest, and with nitrogen can put it further. Its conduction edge passes over up to as many empty levels that are spread over fewer than ten atoms.", "run_times": ["r²SCAN and HSE06 on the channel's crystal in our DFT code (8 atoms): 40 s on 16 vCPUs (AMD EPYC).", "melt, quench and vibrations of the glass with PET-MAD, 6 runs (92 atoms): 1,781 to 1,910 s each on 4 vCPUs (AMD EPYC).", "r²SCAN relaxation of the glass in our DFT code, 6 runs (92 atoms): 167 to 620 s each on 16 vCPUs (AMD EPYC).", "levels of the glass in our DFT code, once with HSE06 and twice with dielectric-dependent PBE0, 6 runs (92 atoms): 241 to 458 s each on 16 vCPUs (AMD EPYC, Intel Xeon).", "melt and quench of the insulator on the channel with PET-MAD, 10 runs (211 atoms): 438 to 1,113 s each on 16 vCPUs (AMD EPYC, Intel Xeon).", "r²SCAN relaxation of the stack in our DFT code, 10 runs (211 atoms): 295 to 968 s each on 16 vCPUs (Intel Xeon)."]}